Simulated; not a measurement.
{"molecule": "HfCpBr", "what": "The cross section and rate for the ionisation of bromo(cyclopentadienyl)hafnium by electrons, with its polarisability, in the gas", "formula": "C5H5BrHf", "ligands": {"Cp": "cyclopentadienyl"}, "about": "Each species is calculated as one molecule in vacuum, in its lowest form found. Molecules are chosen to fill series, and some have never been made.", "series": ["The ions of MCpBr, in the gas", "The ions of HfBrX, in the gas", "The ions of HfCpX, in the gas", "The ions of HfCpₙBr, in the gas", "The ions of HfCp₂₋ₙBrₙ, in the gas", "The ions of HfCpBrₙ, in the gas"], "method": {"structure": "The lowest form found of the neutral, a singlet, from starts that the learned potential OrbMol-v2 proposed. It was relaxed in ωB97X-D3(BJ), in PySCF.", "cross_section": "The binary-encounter-Bethe (BEB) model of Kim and Rudd (Phys. Rev. A 50, 3954), a formula with no fitted constant, on the binding and kinetic energies of Hartree–Fock orbitals from PySCF 2.15.1. Those are in def2-TZVP. The level with the largest share (97%) of the orbital that ωB97X-D3(BJ)'s ion lacks is moved to ωB97M-V's vertical ionisation energy, as is any that lies above that, and the others keep Hartree–Fock's energies, which are often too deep. The rates depend strongly on those levels, so they're rougher than the peak. It's the total over all the ions that a collision gives, but leaves out excitation followed by autoionisation. Orbitals of like energies are listed together. Atoms beyond Ne have that basis uncontracted, and SBKJC core potentials, after Huo and Kim (Chem. Phys. Lett. 319, 576). Ionisation from those cores is left out.", "on_G₀W₀'s_levels": "The same sum, on ωB97X-D3(BJ)'s orbitals in that basis, with their binding energies from PySCF's G₀W₀ (density-fitted, by analytic continuation), and with no level moved. Each estimates a band of the photoelectron spectrum, without spin–orbit coupling, though beyond about 20 eV a real band often breaks up into satellites. Levels that DFT puts deeper than 40 eV only keep DFT's energies, and are marked so. A level's make-up is Löwdin's, in the free atoms' orbitals. Each spin has levels of its own, which only roughly stand for the ion's multiplets.", "dipole_and_polarisability": "ωB97M-V without its VV10 term, in PySCF, with all electrons in x2c-TZVPPall and diffuse functions. The polarisability is the electronic part alone, from the dipole in small static fields."}, "checks_against_measurements": ["On 1 measured peak cross section of a transition metal's compound, BEB on Hartree–Fock's levels is off by 0.30 Å² (2.0%), but that is too few to judge. BEB on G₀W₀'s levels is off by 9.7%.", "The rates, and the cross sections away from the peak, aren't checked.", "On 23 measured first photoelectron bands of transition metals' compounds (mostly closed shells), G₀W₀ is off by a mean of 0.25 eV (2.6%) and at most 0.7 eV, which passes the limit of 5% that was set beforehand. Their deeper levels aren't checked.", "On 16 measured polarisabilities (of hydrides, halides, three metallocenes and OsO4), ωB97M-V is off by a mean of 0.31 Å³ (3.6%), which passes the limit of 6% that was set beforehand, as do its trends. It had no case like this one, so this counts as unchecked."], "doubts": ["Some of these results are doubtful; see the notes after them."], "vertical_ionisation_energy_eV": {"ωB97M-V": 6.75, "PBE0-D3(BJ)": 6.68, "r²SCAN-D4": 6.79, "B2GP-PLYP-D3(BJ)": 6.59, "CCSD(T)": 6.69}, "Hartree–Fock_orbitals_[binding_eV,kinetic_eV,electrons]": [[7.1, 24.4, 2, "moved to the ionisation energy"], [9.7, 28.3, 4], [11.0, 17.5, 4], [11.9, 20.9, 2], [14.9, 36.9, 4], [15.4, 25.0, 2], [15.6, 34.4, 4], [19.9, 26.1, 2], [20.8, 35.9, 4], [26.8, 40.8, 4], [26.9, 14.3, 1], [26.9, 16.6, 1], [32.5, 38.8, 2], [43.7, 44.3, 2], [44.7, 42.5, 4], [81.0, 33.0, 2], [306.2, 435.9, 10]], "BEB_cross_section_Å²": {"8 eV": 0.509, "10 eV": 1.37, "12 eV": 2.93, "15 eV": 5.65, "20 eV": 9.92, "30 eV": 15.4, "50 eV": 19.3, "70 eV": 19.8, "100 eV": 18.8, "200 eV": 14.5, "500 eV": 8.31, "1000 eV": 5.0}, "its_peak": {"eV": 66, "Å²": 19.8}, "BEB_rate_coefficient_for_Maxwellian_electrons_m³_per_s": {"kT = 2 eV": {"value": 1.8e-15, "with_the_methods'_highest_and_lowest_ionisation_energies": [1.8e-15, 2e-15]}, "kT = 3 eV": {"value": 9.2e-15, "with_the_methods'_highest_and_lowest_ionisation_energies": [9.1e-15, 9.7e-15]}, "kT = 5 eV": {"value": 4.2e-14, "with_the_methods'_highest_and_lowest_ionisation_energies": [4.2e-14, 4.3e-14]}, "kT = 10 eV": {"value": 1.7e-13, "with_the_methods'_highest_and_lowest_ionisation_energies": [1.7e-13, 1.7e-13]}}, "on_G₀W₀'s_levels": {"G₀W₀_levels_[binding_eV,kinetic_eV,electrons,make-up]": [[6.5, 23.2, 2, "56% Hf 5d, 39% Hf 6s"], [9.6, 28.5, 4, "76% C 2p"], [10.5, 19.4, 4, "74% Br 4p"], [11.2, 21.3, 2, "83% Br 4p"], [13.7, 37.4, 4, "78% C 2p"], [14.1, 25.6, 2, "85% C 2p"], [14.4, 35.3, 4, "70% C 2p, 26% H 1s"], [18.1, 26.5, 2, "56% C 2p, 29% H 1s"], [18.6, 36.7, 4, "49% C 2p, 25% C 2s"], [22.9, 14.3, 2, "90% Br 4s"], [23.1, 42.2, 4, "54% C 2s, 29% C 2p"], [27.6, 39.3, 2, "62% C 2s, 24% C 2p"], [40.9, 43.3, 6, "98% Hf 5p", "DFT's"], [73.3, 33.6, 2, "98% Hf 5s", "DFT's"], [280.3, 435.4, 10, "99% C 1s", "DFT's"]], "BEB_cross_section_Å²": {"8 eV": 0.708, "10 eV": 1.67, "12 eV": 3.53, "15 eV": 6.63, "20 eV": 11.4, "30 eV": 17.5, "50 eV": 21.6, "70 eV": 22.0, "100 eV": 20.7, "200 eV": 15.8, "500 eV": 9.05, "1000 eV": 5.43}, "its_peak": {"eV": 64, "Å²": 22.0}, "BEB_rate_coefficient_for_Maxwellian_electrons_m³_per_s": {"kT = 2 eV": 2.2e-15, "kT = 3 eV": 1.1e-14, "kT = 5 eV": 4.9e-14, "kT = 10 eV": 1.9e-13}, "agreement": "Its first level, at 6.47 eV, is 3% below ωB97M-V's vertical ionisation energy without its spin–orbit shift. Its peak is 11% above that on Hartree–Fock's levels, and its rate at kT = 3 eV is 20% above theirs."}, "in_ωB97M-V": {"dipole_moment_D": 3.6, "mean_polarisability_Å³": 18.6}, "atoms_in_ωB97X-D3(BJ)_Å": "Hf 0.000 0.000 0.000; C -1.345 -1.711 -1.251; C -1.027 -0.680 -2.163; C -1.692 0.496 -1.742; C -2.421 0.187 -0.569; C -2.205 -1.176 -0.268; H -0.986 -2.729 -1.293; H -0.392 -0.775 -3.032; H -1.663 1.456 -2.238; H -3.038 0.870 -0.004; H -2.617 -1.714 0.574; Br 1.980 0.678 1.344", "notes_on_the_results": {"doubts": ["The methods disagree on the spin of HfCpBr: the triplet is lower in r²SCAN-D4, by up to 0.04 eV. The relaxed HfCpBr is taken as the singlet in every method.", "In ωB97M-V, HfCpBr is a mixture of spins (⟨S²⟩ is 0.48, against 0.00 for a pure singlet), and no energy is corrected for that."]}, "run_times": ["ωB97X-D3(BJ) relaxations of a neutral species, with its vibrations, and its single points in four functionals and with spin–orbit coupling, and its ions at that structure, its Hartree–Fock orbitals and its dipole in small fields, in PySCF (12 atoms): 3,982 s on 8 vCPUs (AMD EPYC).", "ωB97X-D3(BJ) single points of a neutral and its cation, with the neutral's Hartree–Fock orbitals and G0W0 levels, in PySCF (12 atoms): 689 s on 8 vCPUs (Intel Xeon)."]}